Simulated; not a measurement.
{"formula": "CaZrN2", "space_group": "R-3m", "property": "lattice thermal conductivity", "of": {"temperature_K": 300}, "method": {"name": "the phonons' Boltzmann equation with three-phonon, four-phonon and isotope scattering, and wave-like tunnelling between branches, on forces from r²SCAN", "program": "The DFT code, phono3py 4.13 and FourPhonon 1.3, with our own scripts for the force constants", "known_error": "In our test of r²SCAN near 300 K on 44 crystals that are bonded in three dimensions, it lay typically 13% above single crystals' measured values and 50% above polycrystals', and one in ten was off by a factor of 2."}, "notes": ["The crystal is taken as perfectly ordered, and any mixing of its elements on one kind of site, as in a solid solution, would usually lower the conductivity, and greatly if their masses differ widely.", "The conductivity is a mean over directions, for the perfect lattice as it is at 0 K, whether or not that survives to this temperature.", "The force constants were fitted to the forces in 108 randomly displaced supercells, with Born charges found by perturbation theory with r²SCAN.", "The strongest bonds set the cubic forces' share, which says little of a loosely held atom.", "The carriers' medians are weighted by the heat that each mode carries, and that of the free path needn't be the product of the other two. These medians follow whichever modes still carry the heat, so more scattering can raise them.", "Branches are counted from the lowest at each wavevector.", "The phonons' mesh has 3,969 wavevectors, and a listed mode's share of the heat is that of all its equivalent wavevectors together. The modes nearest Γ also stand for the longer waves that the mesh misses, so their shares, and those of the lowest frequencies, depend on the mesh.", "Tunnelling between branches is in the conductivity, and is left out of the shares of the heat and of the medians.", "The grains' walls are taken to scatter every phonon. The values by axis within one grain have the bulk crystal's tunnelling.", "Wavevectors q are in the reciprocal axes of the conventional cell."], "structure": {"cell": {"a": 3.31, "c": 16.788}, "sites": [["Ca", "3a", 0, 0, 0], ["Zr", "3b", 0, 0, 0.5], ["N", "6c", 0, 0, 0.2383]], "relaxed_in": "r²SCAN", "starting_structure": "a calculated one from the Materials Project"}, "values": {"conductivity_W_per_m_K": 13, "conductivity_by_axis_W_per_m_K": {"a": 15, "b": 15, "c": 8.6}, "isotopically_pure_conductivity_W_per_m_K": 13, "conductivity_in_100_nm_grains_W_per_m_K": 8.9, "conductivity_by_axis_within_one_100_nm_grain_W_per_m_K": {"a": 11, "b": 11, "c": 5.5}, "frequency_below_which_heat_is_carried_in_100_nm_grains_cm-1": {"50%": 167, "90%": 336}, "percent_of_heat_by_the_lowest_three_branches_in_100_nm_grains": 63, "lattice_thermal_diffusivity_mm2_per_s": 5.1, "isochoric_heat_capacity_MJ_per_m3_K": 2.48, "heat_carriers": {"median_free_path_nm": 21, "median_speed_km_per_s": 4.2, "median_lifetime_ps": 4.5, "percent_of_heat_capacity_that_carries_half_the_heat": 2.1}, "frequency_below_which_heat_is_carried_cm-1": {"50%": 128, "90%": 305}, "percent_of_heat_by_frequency_cm-1": {"0 to 50": 18, "50 to 100": 21, "100 to 150": 19, "150 to 200": 14, "200 to 250": 12, "250 to 300": 5, "300 to 350": 4, "350 to 400": 4, "over 400": 3}, "percent_of_heat_by_branch": {"1": 11, "2": 32, "3": 29, "4": 8, "5": 8, "6": 4, "7 to 12": 8}, "modes_that_carry_the_most_heat": [{"branch": 3, "at": "q = (1/21, 0, 0)", "equivalent_wavevectors": 6, "frequency_cm-1": 47, "speed_km_per_s": 8.5, "lifetime_ps": 54, "percent_of_heat": 5.9}, {"branch": 2, "at": "q = (1/21, 0, 0)", "equivalent_wavevectors": 6, "frequency_cm-1": 29, "speed_km_per_s": 5.1, "lifetime_ps": 60, "percent_of_heat": 2.4}, {"branch": 2, "at": "q = (0, 1/21, 1/3)", "equivalent_wavevectors": 6, "frequency_cm-1": 46, "speed_km_per_s": 5.2, "lifetime_ps": 50, "percent_of_heat": 2.1}, {"branch": 3, "at": "q = (0, 1/21, 1/3)", "equivalent_wavevectors": 6, "frequency_cm-1": 69, "speed_km_per_s": 7.8, "lifetime_ps": 20, "percent_of_heat": 1.9}, {"branch": 1, "at": "q = (1/21, 0, 1/3)", "equivalent_wavevectors": 6, "frequency_cm-1": 43, "speed_km_per_s": 4.6, "lifetime_ps": 55, "percent_of_heat": 1.9}, {"branch": 2, "at": "q = (1/21, 0, 1/3)", "equivalent_wavevectors": 6, "frequency_cm-1": 45, "speed_km_per_s": 5.1, "lifetime_ps": 38, "percent_of_heat": 1.5}, {"branch": 3, "at": "q = (0, 0, 1/3)", "equivalent_wavevectors": 2, "frequency_cm-1": 55, "speed_km_per_s": 8.2, "lifetime_ps": 31, "percent_of_heat": 1.5}, {"branch": 3, "at": "q = (1/21, 1/21, 1/3)", "equivalent_wavevectors": 12, "frequency_cm-1": 93, "speed_km_per_s": 7.7, "lifetime_ps": 10, "percent_of_heat": 1.4}], "heat_capacity_weighted_anharmonic_linewidth_percent_of_frequency": 2.2, "cubic_forces_at_classical_thermal_displacements_percent_of_harmonic": 12, "four_phonon_percent_of_heat_carrying_phonons_scattering": 8, "tunnelling_percent_of_conductivity": 2}, "ground_state": {"method": "r²SCAN", "program": "dft", "energy_above_hull_meV_per_atom": 0, "magnetic_order": "none"}, "notes_on_the_results": {"notes": ["The conductivity would be 10% higher without four-phonon scattering, and 1% lower in the relaxation-time approximation.", "Our own correction for the longest sound waves, which phono3py's mesh samples poorly, gives 9% of the conductivity.", "By the fitted force constants, the lowest optical mode at Γ is 135 cm⁻¹, moving the atoms mostly perpendicular to c, with 43% of its kinetic energy on Zr, 35% on Ca and 23% on N; and the lowest mode of the waves that double the cell, at q = (0, 0, 3/2), is 83 cm⁻¹, moving the atoms mostly perpendicular to c, with 98% of its kinetic energy on Zr.", "A separate calculation of its harmonic spectrum, by frozen waves, found no imaginary mode at its own wavevectors.", "The remaining notes are on the crystal's structure and ground state.", "At its size, the gap in r²SCAN is typically 20 to 40% too narrow, by our tests, and can be under half the real one."]}, "run_times": {"this_property": ["Drawing of randomly displaced supercells: 1 s on 4 vCPUs (AMD EPYC).", "r²SCAN single point, 108 runs: from 9 s (16 atoms, 3×3×3 k-mesh) to 27 s (32 atoms, 18 k-points) on 4 vCPUs (AMD EPYC), summing to 28 min.", "r²SCAN single point, 4 runs (32 atoms): from 12 s (32 k-points) to 16 s (36 k-points) on 16 vCPUs (AMD EPYC), summing to 58 s.", "r²SCAN DFPT permittivity and Born charges with their ground state (4 atoms, 500 k-points, further k-points of its own for the field's response): 41 s on 4 vCPUs (AMD EPYC).", "phono3py and FourPhonon, phonon Boltzmann transport with three-phonon scattering and randomly sampled four-phonon processes, after a fit of force constants to given forces (4 atoms, 3,969 three-phonon q-points): 3.5 min on 16 vCPUs (Intel Xeon).", "Together these used 3.1 vCPU-hours."]}}